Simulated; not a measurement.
{"formula": "CaFe2PN", "space_group": "Cmcm", "property": "orbital make-up of the electronic states", "method": {"name": "r²SCAN, with Löwdin's projections of the states", "program": "our DFT code", "known_error": "In our tests on 61 crystals, our DFT code and VASP agreed within 0.05 eV on a centre and 1 point on a share nine times in ten, but another choice of orbitals often changes a share by 10 to 60% of itself, and typically moves a centre by 0.1 eV, or by 0.3 for an early metal's d and 0.7 for a metal's p."}, "notes": ["Our DFT code projects the states on free atoms' orbitals, made orthogonal by Löwdin's method, and our own script averages over energy, so counts and shares are approximate.", "A shell's centre is the mean energy of the middle 80% of its filled states, over all its element's atoms, and its marks are the means around their 10% and 90% points. Its count includes its share of the bonds, so a formally empty shell has one too.", "What a shell has below the lowest energy that is counted, as in the 2s bands of N, O and F, is left out, so its count can be short.", "Energies are from the Fermi level, and states are counted down to −12 eV. A shell may have gaps between its marks, so its centre is a mean and needn't be a level. Weight in a distant band can pull a mark far out, and the centre too.", "Densities of states are of both spins, and are converged to about 5%, except beside narrow peaks and in dips. Those at the Fermi level are averaged over about 0.1 eV, so beside a steep edge they take in its tail.", "The rest of the states lies in shells that aren't named, such as most elements' outer s, or in no orbital, as between the atoms. Most metals' empty p shells aren't projected on, so their neighbours' counts and shares take in part of that weight.", "The empty d shell of Ca is projected on for the shares, and not for the counts.", "The d shell of Ca is wide enough to take in part of the neighbours' states, so its weight at the Fermi level can be too high.", "The remaining notes are on the crystal's structure and ground state.", "r²SCAN can give a metal moments that are too large, or that the real one lacks, and can choose the wrong order.", "r²SCAN puts the magnetic metals Cr, Fe and Co too low in energy beside many of their compounds, so this crystal's energy above the hull may be too high."], "caution": "The crystal's structure or ground state is in some doubt; see the notes after the results.", "structure": {"cell": {"a": 3.543, "b": 10.793, "c": 6.945}, "sites": [["Ca", "4c", 0, 0.4623, 0.25], ["Fe", "8f", 0, 0.166, 0.051], ["P", "4c", 0, 0.7346, 0.25], ["N", "4a", 0, 0, 0]], "relaxed_in": "r²SCAN", "starting_structure": "a calculated one from the Alexandria database"}, "values": {"filled_shells": {"Fe 3d": {"electrons_per_atom": 6.7, "centre_eV": -3.05, "lower_mark_eV": -5.4, "upper_mark_eV": -0.9}, "P 3p": {"electrons_per_atom": 4.2, "centre_eV": -4.47, "lower_mark_eV": -6.5, "upper_mark_eV": -1.4}, "N 2p": {"electrons_per_atom": 4.5, "centre_eV": -3.88, "lower_mark_eV": -5.7, "upper_mark_eV": -1.5}}, "states_at_the_fermi_level_per_eV_per_atom": 0.1, "mean_states_per_eV_per_atom_in_ranges_from_the_fermi_level": {"−1.5 to 0 eV": 0.54, "−0.3 to 0 eV": 0.32, "0 to 0.3 eV": 0.15, "0 to 1.5 eV": 0.53}, "shares_at_the_fermi_level_percent": {"Fe 3d": 73, "N 2p": 11, "Ca 3d": 4, "P 3p": 4, "the rest": 7}, "states_at_the_fermi_level_per_eV_per_atom_of_its_element": {"Ca 3d": 0.023, "Fe 3d": 0.19, "P 3p": 0.022, "N 2p": 0.055}}, "ground_state": {"method": "r²SCAN", "program": "our DFT code", "energy_above_hull_meV_per_atom": 5, "magnetic_order": "antiferromagnetic"}, "notes_on_the_results": {"notes": ["Within 1.5 eV of the Fermi level the density of states, per eV and atom and averaged over about 0.1 eV, is highest (1.03) at +1.45 eV. Within 1.5 eV of the Fermi level it is lowest (0.081) at +0.05 eV.", "The remaining notes are on the crystal's structure and ground state.", "The ground state's bands, in r²SCAN, touch or overlap only slightly, and that functional can close a real gap."]}, "run_times": {"this_property": ["Our DFT code, r²SCAN single point with density of states, 2 runs (20 atoms, 200 k-points, 1,140-point k-mesh for the density of states, spin-polarised): 1.9 to 2.5 min each on 16 vCPUs (AMD EPYC).", "Of these, the runs added for the analysis of the shells (methods run: r²SCAN) used 39 vCPU-minutes.", "Of these, the runs added for the analysis of the Fermi level (methods run: r²SCAN) used 31 vCPU-minutes.", "A calculation may also rest on runs that weren't added for it."]}}